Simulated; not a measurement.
{"formula": "Mg7Pd2Ag", "space_group": "P3m1", "property": "plasma frequency and Fermi velocity", "method": {"name": "r²SCAN", "program": "The DFT code and BoltzTraP2 26.3.1", "known_error": "In our tests on 28 metals, its plasma frequencies missed the measured ones by 13% in the median and were mostly too high, most of all in the magnets Fe and FeSn, at 1.7 and 2.6 times the measured."}, "notes": ["BoltzTraP2 interpolated the bands from 5439 irreducible k-points. The sums over the Fermi surface are at 300 K, without spin–orbit coupling. The plasma frequency is Drude's, unscreened. All electrons are taken to have one mean free path λ, which isn't calculated. Correlations that make electrons heavier are left out."], "values": {"plasma_frequency_eV": 6.15, "rms_fermi_velocity_1e5_m_per_s": 8.79, "resistivity_times_mean_free_path_1e-16_ohm_m2": 12.1, "lowest_plasma_frequency_eV": 5.54, "highest_plasma_frequency_eV": 6.43, "resistivity_times_mean_free_path_along_best_axis_1e-16_ohm_m2": 11.3, "resistivity_times_mean_free_path_along_worst_axis_1e-16_ohm_m2": 14.1}, "structure": {"cell": {"a": 4.605, "c": 11.001}, "sites": [["Mg", "1a", 0, 0, 0], ["Mg", "1a", 0, 0, 0.2585], ["Mg", "1a", 0, 0, 0.5301], ["Mg", "1b", "1/3", "2/3", 0.3686], ["Mg", "1b", "1/3", "2/3", 0.8514], ["Mg", "1c", "2/3", "1/3", 0.1394], ["Mg", "1c", "2/3", "1/3", 0.6928], ["Pd", "1a", 0, 0, 0.7657], ["Pd", "1b", "1/3", "2/3", 0.1149], ["Ag", "1c", "2/3", "1/3", 0.418]], "relaxed_in": "r²SCAN", "starting_structure": "a calculated one from the Alexandria database"}, "ground_state": {"method": "r²SCAN", "program": "dft", "energy_above_hull_meV_per_atom": 98, "magnetic_order": "none"}, "notes_on_the_results": {"notes": ["The plasma frequency is 6.43 eV in the ab plane and 5.54 along c, with a root mean square of 6.15. On their own k-mesh, these sums have 0.38 states per eV and atom at the Fermi level.", "The resistivity times λ is 11.3 × 10⁻¹⁶ Ω m² in the ab plane and 14.1 along c, with a harmonic mean of 12.1."]}, "run_times": {"this_property": ["r²SCAN single point with band energies (10 atoms, 243 k-points, bands at 54 k-points): 35 s on 4 vCPUs (Intel Xeon).", "r²SCAN single point with band energies, 14 runs (10 atoms, 243 k-points): from 15 s (bands at 320 k-points) to 75 s (bands at 1,359 k-points) on 16 vCPUs, summing to 9.1 min.", "BoltzTraP2, band interpolation and Boltzmann transport, 5 runs (10 atoms): from 22 s (8 bands, 54 irreducible k-points) to 36 s (8 bands, 2,114 irreducible k-points) on 4 vCPUs (AMD EPYC), summing to 2.3 min.", "BoltzTraP2, band interpolation and Boltzmann transport (10 atoms, 8 bands, 5,439 irreducible k-points): 2.0 min on 32 vCPUs (Intel Xeon).", "Together these used 3.7 vCPU-hours."]}}